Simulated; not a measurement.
{"formula": "Cu2GeSe3", "space_group": "Cmc2_1", "property": "relaxed structure and formation energy", "method": {"name": "r²SCAN", "program": "dft", "known_error": "On compounds other than oxides and halides in our tests, it missed measured formation enthalpies by 0.06 eV per atom and volumes by 1.6% on average. Its competing phases and elements may have used any of our builds. Put on one zero, their energies agreed within 0.13 meV per atom in nine of ten, but about one magnetic run in fifty ended in another state."}, "notes": ["A learned potential took the relaxation's first steps, and DFT finished it. No distortion of lower symmetry was looked for, except any that an order of spins or orbitals brings, so the crystal may be unstable against one.", "The hull is built from a list of measured and predicted phases of these elements, in the same method. Most of those were relaxed by a learned potential and then loosely by DFT, which in a few left the potential's cell as it was.", "In our tests the cohesive energies of 22 transition metals missed by 0.4 eV per atom on average, and a compound carries its elements' errors in proportion.", "A label such as Se1 counts that element's sites, in the structure's order.", "The formation energy is relative to fcc Cu, diamond Ge and trigonal Se.", "r²SCAN puts Cu's and Ag's filled d levels too high, so such a compound's gap is typically 0.6 to 1.1 eV too narrow, and can close."], "caution": "Some of these results are doubtful; see the notes after them.", "values": {"formation_energy_eV_per_atom": -0.283, "energy_above_hull_meV_per_atom": 23, "cohesive_energy_eV_per_atom": 3.49, "band_gap_eV": 0.15, "gap_is_direct": true, "least_direct_gap_eV": 0.15, "density_g_per_cm3": 5.6, "volume_Å3_per_atom": 21.56, "magnetic_order": "none", "dimensions_of_bonding": 3, "is_polar": true, "nearest_neighbours_Å": {"Ge–Se": 2.36, "Cu–Se": 2.4}, "neighbours": {"Cu": "4 Se (1 at 2.40 and 3 at 2.41 Å) [CuSe₄ tetrahedron]", "Ge": "4 Se (2 at 2.36, 1 at 2.46 and 1 at 2.50 Å) [GeSe₄ tetrahedron, angles 107 to 114°]", "Se1": "2 Cu at 2.41 Å and 2 Ge at 2.46 and 2.50 Å", "Se2": "1 Ge at 2.36 Å and 3 Cu (1 at 2.40 and 2 at 2.41 Å)"}, "shortest_distances_of_other_pairs_Å": {"Cu–Ge": 3.82, "Cu–Cu": 3.89}, "lowest_mixture_of_other_formulas": [{"formula": "Cu5Ge2Se7", "space_group": "C2", "share_of_atoms": 0.933, "formation_energy_eV_per_atom": -0.311, "structure_is_by_analogy": true}, {"formula": "GeSe2", "space_group": "P2_1/c", "share_of_atoms": 0.05, "formation_energy_eV_per_atom": -0.317, "structure_is_from": "the Materials Project"}, {"formula": "Ge", "share_of_atoms": 0.017}], "energy_above_that_mixture_meV_per_atom": 23}, "measured": ["Measured on Cu2GeSe3 (monoclinic): band gap 0.78 eV.", "Measured on Cu2GeSe3 (Imm2): band gap 0.78 eV.", "Measured on Cu2GeSe3 (Imm2): band gap 0.8 eV.", "Measured on Cu2GeSe3 (tetragonal): density 5.63 g/cm³ (300 K).", "Measured on Cu2GeSe3 (tetragonal): density 5.63 g/cm³ (X-ray density, X-ray diffraction).", "Measured on Cu2GeSe3 (Cc): formation enthalpy -173.9 kJ/mol (powder, 298 K, EMF with a solid Cu+ electrolyte).", "Measured on Cu2GeSe3 (Cc): formation enthalpy -173.9 kJ/mol, or -0.3004 eV/atom (powder, 298 K, EMF with a solid Cu+ electrolyte).", "Measured on Cu2GeSe3 (Cc): volume 21.48 Å³/atom (293 K, diffraction)."], "structure": {"cell": {"a": 11.727, "b": 6.79, "c": 6.499}, "sites": [["Cu", "8b", 0.1657, 0.1648, 0], ["Ge", "4a", 0, 0.3266, 0.4778], ["Se", "4a", 0, 0.328, 0.8629], ["Se", "8b", 0.1687, 0.167, 0.3691]], "relaxed_in": "r²SCAN", "before_relaxation": {"source": "a calculated one from the Open Quantum Materials Database", "space_group": "Cmc2_1", "cell": {"a": 11.842, "b": 6.863, "c": 6.567}, "sites": [["Cu", "8b", 0.1653, 0.1622, 0], ["Ge", "4a", 0, 0.3272, 0.4767], ["Se", "4a", 0, 0.3254, 0.8634], ["Se", "8b", 0.1698, 0.1677, 0.3685]]}}, "notes_on_the_results": {"notes": ["With a gap as narrow as this crystal's, r²SCAN can put the wrong valley lowest, as it does in Ge.", "Through its 4 Se, Cu shares corners with 7 Cu (Cu–Se–Cu 108 to 112°) and 5 Ge. Through its 4 Se, Ge shares corners with 10 Cu and 2 Ge (Ge–Se–Ge 108°).", "Another structure of this formula, a measured one (COD 2108771) in space group Cc, lies 11 meV per atom below the crystal. That structure has a formation energy of −0.294 eV per atom and 21.6 Å³ per atom, and is listed with 12 atoms in its primitive cell. On its own mesh of k-points, that structure's gap is 0.1 eV in r²SCAN (a full calculation, which looks between those k-points, may find it up to 1 eV narrower, or closed).", "No moments survive from a start with parallel spins.", "The band gap is direct, at Γ."]}, "run_times": {"relaxation_and_ground_state": ["The learned potential PET-MAD, first guess at the structure, which DFT may not use (12 atoms): 13 s on 4 vCPUs (Intel Xeon).", "r²SCAN single point, 5 runs (12 atoms): from 16 s (48 k-points, light settings) to 76 s (6×6×6 k-mesh) on 4 vCPUs (AMD EPYC), summing to 3.2 min.", "r²SCAN relaxation (12 atoms, 72 k-points, 5 steps): 8 s on 16 vCPUs (AMD EPYC).", "r²SCAN single point with band energies (12 atoms, 96 k-points, bands at 100 k-points): 9 s on 16 vCPUs (AMD EPYC).", "r²SCAN single point with band energies (12 atoms, 96 k-points, bands at 4 k-points): 51 s on 4 vCPUs (AMD EPYC).", "Together these used 21 vCPU-minutes."]}}